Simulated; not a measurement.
{"formula": "Au2GaBi", "space_group": "C2/m", "property": "relaxed structure and formation energy", "method": {"name": "r²SCAN", "program": "dft", "known_error": "On compounds other than oxides and halides in our tests, it missed measured formation enthalpies by 0.06 eV per atom and volumes by 1.6% on average. Its competing phases and elements may have used any of our builds. Put on one zero, their energies agreed within 0.13 meV per atom in nine of ten, but about one magnetic run in fifty ended in another state."}, "notes": ["A learned potential took the relaxation's first steps, and DFT finished it. No distortion of lower symmetry was looked for, except any that an order of spins or orbitals brings, so the crystal may be unstable against one.", "The values with spin–orbit coupling rest on a further run, with no atom moved. All the others leave it out. In our tests on four compounds of Pb, formation energies lay 0.12 eV per atom below measured enthalpies on average without the coupling, and 0.03 below with it.", "The hull is built from a list of measured and predicted phases of these elements, in the same method. Most of those were relaxed by a learned potential and then loosely by DFT, which in a few left the potential's cell as it was.", "In our tests the cohesive energies of 22 transition metals missed by 0.4 eV per atom on average, and a compound carries its elements' errors in proportion.", "Without spin–orbit coupling, which lowers free atoms of Tl, Pb, Bi and Po, the cohesive energy is too high.", "The states at the Fermi level are averaged over about 0.1 eV.", "The formation energy is relative to fcc Au, α-Ga and rhombohedral Bi.", "Our list of phases has no other structure of this formula, so none was compared."], "structure": {"cell": {"a": 7.595, "b": 3.73, "c": 6.389, "beta": 106.42}, "sites": [["Au", "4i", 0.2631, 0, 0.8038], ["Ga", "2a", 0, 0, 0], ["Bi", "2d", 0, 0.5, 0.5]], "relaxed_in": "r²SCAN", "before_relaxation": {"source": "a calculated one from the Alexandria database", "space_group": "C2/m", "cell": {"a": 8.023, "b": 3.613, "c": 6.324, "beta": 104.5}, "sites": [["Au", "4i", 0.2623, 0, 0.8026], ["Ga", "2a", 0, 0, 0], ["Bi", "2d", 0, 0.5, 0.5]]}}, "values": {"formation_energy_eV_per_atom": -0.058, "energy_above_hull_meV_per_atom": 62, "cohesive_energy_eV_per_atom": 3.05, "band_gap_eV": 0.0, "states_at_fermi_level_per_eV_per_atom": 0.39, "unenhanced_sommerfeld_coefficient_mJ_per_K2_per_mol_of_atoms": 0.93, "density_g_per_cm3": 12.87, "volume_Å3_per_atom": 21.7, "magnetic_order": "none", "formation_energy_with_spin_orbit_eV_per_atom": -0.038, "band_gap_with_spin_orbit_eV": 0.0, "states_at_fermi_level_with_spin_orbit_per_eV_per_atom": 0.4, "dimensions_of_bonding": 3, "is_polar": false, "nearest_neighbours_Å": {"Au–Ga": 2.64, "Au–Bi": 3.0}, "neighbours": {"Au": "3 Ga (1 at 2.64 and 2 at 2.65 Å), 3 Bi (1 at 3.00 and 2 at 3.01 Å) and 2 Au at 3.18 Å", "Ga": "6 Au (2 at 2.64 and 4 at 2.65 Å) [octahedron, angles 74 to 106°]", "Bi": "6 Au (2 at 3.00 and 4 at 3.01 Å) [octahedron, angles 77 to 103°]"}, "shortest_distances_of_other_pairs_Å": {"Ga–Bi": 3.7, "Ga–Ga": 3.73, "Bi–Bi": 3.73}, "lowest_mixture_of_other_formulas": [{"formula": "Au3Ga2", "space_group": "Pnma", "share_of_atoms": 0.625, "formation_energy_eV_per_atom": -0.187, "structure_is_from": "Alexandria"}, {"formula": "AuBi", "space_group": "P6_3/mmc", "share_of_atoms": 0.25, "formation_energy_eV_per_atom": -0.012, "structure_is_from": "Alexandria"}, {"formula": "Bi", "share_of_atoms": 0.125}], "energy_above_that_mixture_meV_per_atom": 62}, "notes_on_the_results": {"notes": ["No lower state came from starting with parallel or opposed spins."]}, "run_times": {"relaxation_and_ground_state": ["The learned potential PET-MAD, first guess at the structure, which DFT may not use (4 atoms): 10 s on 4 vCPUs (AMD EPYC).", "r²SCAN single point, 10 runs: from 6 s (4 atoms, 98 k-points, spin-polarised) to 26 s (8 atoms, 200 k-points, spin-polarised, light settings) on 4 vCPUs (Intel Xeon), summing to 2.0 min.", "r²SCAN single point, 2 runs (8 atoms, spin-polarised, light settings): 9 s (200 k-points) and 12 s (240 k-points) on 16 vCPUs.", "r²SCAN relaxation, 2 runs (4 atoms): 13 s (480 k-points, 9 steps) and 32 s (2,592 k-points, 6 steps) on 16 vCPUs (Intel Xeon).", "r²SCAN single point with band energies (4 atoms, 576 k-points, bands at 714 k-points): 22 s on 16 vCPUs (Intel Xeon).", "r²SCAN single point with density of states (4 atoms, 1,600 k-points): 10 s on 16 vCPUs (Intel Xeon).", "r²SCAN+SOC single point with density of states (4 atoms, 1,600 k-points): 33 s on 16 vCPUs (AMD EPYC).", "Together these used 43 vCPU-minutes."]}}